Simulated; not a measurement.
{"formula": "MgV4O10", "space_group": "Pm", "property": "relaxed structure and formation energy", "method": {"name": "r²SCAN+U (U = 1 eV on V)", "program": "dft", "known_error": "On oxides and halides with a U in our tests, it missed measured formation enthalpies by 0.03 eV per atom and volumes by 1% on average. Its competing phases and elements may have used any of our builds. Put on one zero, their energies agreed within 0.13 meV per atom in nine of ten, but about one magnetic run in fifty ended in another state."}, "notes": ["A learned potential took the relaxation's first steps, and DFT finished it. No distortion of lower symmetry was looked for, except any that an order of spins or orbitals brings, so the crystal may be unstable against one.", "The hull is built from a list of measured and predicted phases of these elements, in the same method. Most of those were relaxed by a learned potential and then loosely by DFT, which in a few left the potential's cell as it was.", "The energies of the metals with a U, and of O₂, F₂ and Cl₂, each have a shift that is fitted to measured formation enthalpies.", "A label such as V1 counts that element's sites, in the structure's order.", "The formation energy is relative to hcp Mg, V's fitted energy and O₂'s fitted energy.", "The relaxed crystal is itself among the listed phases, one from the Materials Project.", "Its gap is called direct or indirect in the zone of the magnetic cell, which is twice as large as the crystal's primitive cell and folds its bands.", "In our tests on six oxides and oxyhalides of Ti or V with one d electron, the gap in r²SCAN with a U was 0.1 to 0.7 eV too narrow in three, but about 0.8 too wide in the three whose measured gaps are only 0.1 to 0.2 eV.", "r²SCAN+U can choose the wrong magnetic order, or give one to a crystal that really has none.", "A U can give moments to a compound with one d electron that really has none, as it does the metal SrVO₃, and VO₂, whose ions really pair."], "caution": "Some of these results are doubtful; see the notes after them.", "structure": {"cell": {"a": 6.23, "b": 3.655, "c": 7.744, "beta": 91.2}, "sites": [["Mg", "1a", 0, 0, 0], ["V", "1a", 0.1381, 0, 0.3646], ["V", "1a", 0.5628, 0, 0.1705], ["V", "1b", 0.0876, 0.5, 0.6712], ["V", "1b", 0.5373, 0.5, 0.5089], ["O", "1a", 0.0879, 0, 0.6105], ["O", "1a", 0.2874, 0, 0.1353], ["O", "1a", 0.4917, 0, 0.4409], ["O", "1a", 0.6699, 0, 0.9809], ["O", "1a", 0.9048, 0, 0.2538], ["O", "1b", 0.0352, 0.5, 0.8873], ["O", "1b", 0.196, 0.5, 0.4131], ["O", "1b", 0.3989, 0.5, 0.694], ["O", "1b", 0.5856, 0.5, 0.2411], ["O", "1b", 0.7898, 0.5, 0.5773]], "relaxed_in": "r²SCAN+U (U = 1 eV on V)", "before_relaxation": {"source": "a calculated one from the Materials Project", "space_group": "Pm", "cell": {"a": 6.395, "b": 3.669, "c": 7.961, "beta": 91.47}, "sites": [["Mg", "1a", 0, 0, 0], ["V", "1a", 0.1406, 0, 0.3629], ["V", "1a", 0.5652, 0, 0.1811], ["V", "1b", 0.0945, 0.5, 0.6722], ["V", "1b", 0.5334, 0.5, 0.5188], ["O", "1a", 0.0801, 0, 0.6155], ["O", "1a", 0.2899, 0, 0.1447], ["O", "1a", 0.4858, 0, 0.452], ["O", "1a", 0.6654, 0, 0.992], ["O", "1a", 0.9065, 0, 0.2552], ["O", "1b", 0.0307, 0.5, 0.8952], ["O", "1b", 0.1985, 0.5, 0.4202], ["O", "1b", 0.3938, 0.5, 0.7057], ["O", "1b", 0.5882, 0.5, 0.2558], ["O", "1b", 0.7802, 0.5, 0.5912]]}}, "values": {"formation_energy_eV_per_atom": -2.455, "energy_above_hull_meV_per_atom": 60, "band_gap_eV": 1.14, "gap_is_direct": true, "least_direct_gap_eV": 1.14, "density_g_per_cm3": 3.66, "volume_Å3_per_atom": 11.75, "magnetic_order": "antiferromagnetic", "kind_of_order_is_decided_in_this_method": true, "net_moment_μB_per_formula_unit": 0.0, "dimensions_of_bonding": 3, "is_polar": true, "nearest_neighbours_Å": {"V–O": 1.63, "Mg–O": 2.04}, "neighbours": {"Mg": "5 O (2 at 2.04 and 3 at 2.06 Å) [distorted MgO₅ trigonal bipyramid]", "V1": "6 O (1 at 1.67, 4 at 1.90 to 2.02 and 1 at 2.27 Å) [VO₆ octahedron, uneven bonds, angles 77 to 110°]", "V2": "6 O (4 at 1.63 to 1.91 and 2 at 2.15 to 2.21 Å) [VO₆ octahedron, uneven bonds, angles 75 to 106°]", "V3": "6 O at 1.71 to 2.12 Å [VO₆ octahedron, uneven bonds, angles 75 to 104°]", "V4": "6 O (2 at 1.65 to 1.69 and 4 at 1.92 to 2.24 Å, the nearest two 103° apart) [VO₆ octahedron, uneven bonds, angles 76 to 103°]", "O1": "3 V (2 at 1.89 and 1 at 1.94 Å)", "O2": "2 V at 1.73 and 2.02 Å and 1 Mg at 2.06 Å", "O3": "4 V (2 at 1.92, 1 at 2.15 and 1 at 2.27 Å)", "O4": "1 V at 1.63 Å and 1 Mg at 2.06 Å", "O5": "2 V at 1.67 and 2.21 Å and 1 Mg at 2.06 Å", "O6": "1 V at 1.71 Å and 2 Mg at 2.04 Å", "O7": "4 V (2 at 1.90, 1 at 2.12 and 1 at 2.24 Å)", "O8": "2 V at 1.69 and 1.94 Å (117° apart)", "O9": "3 V (2 at 1.91 and 1 at 2.10 Å)", "O10": "2 V at 1.65 and 1.98 Å (177° apart)"}, "shortest_distances_of_other_pairs_Å": {"Mg–V": 2.93, "V–V": 3.02, "Mg–Mg": 3.65}, "lowest_mixture_of_other_formulas": [{"formula": "MgV2O6", "space_group": "C2/c", "share_of_atoms": 0.6, "formation_energy_eV_per_atom": -2.549, "structure_is_by_analogy": true}, {"formula": "VO2", "space_group": "P2_1/c", "share_of_atoms": 0.4, "formation_energy_eV_per_atom": -2.465, "structure_is_from": "our own calculations"}], "energy_above_that_mixture_meV_per_atom": 60}, "notes_on_the_results": {"notes": ["Through its 5 O, Mg shares edges with 2 V, and corners with 2 Mg (Mg–O–Mg 127°) and 3 V. Through its 6 O, each V shares edges with 0 to 1 Mg and 3 to 5 V, and corners with 0 to 2 Mg and 3 V (V–O–V 144 to 177°).", "Another structure of this formula, one from the Materials Project in space group P-1, lies 40 meV per atom below the crystal. That structure has a formation energy of −2.495 eV per atom and 12.1 Å³ per atom, and is listed with 15 atoms in its primitive cell. On its own mesh of k-points, that structure's gap is 1.1 eV in r²SCAN+U (a full calculation may find another magnetic order, and a gap that differs by about 1 eV).", "The MgV₂O₆ in the mixture lies 12 meV per atom below a measured form, which is in space group C2/m (COD 1522587).", "Occupations of the d shells' natural orbitals, out of 1 for each spin, with U = 1 eV on V: V1, majority 0.96, 0.35, 0.28, 0.27, 0.24 and minority 0.31, 0.27, 0.23, 0.20, 0.12; V2, majority 0.38, 0.34, 0.32, 0.29, 0.28 and minority 0.38, 0.34, 0.31, 0.28, 0.25; V3, majority 0.92, 0.36, 0.28, 0.26, 0.22 and minority 0.32, 0.28, 0.21, 0.19, 0.15; V4, majority 0.37, 0.35, 0.33, 0.31, 0.30 and minority 0.37, 0.33, 0.29 × 2, 0.25.", "The electrons with a U may settle in several states, and this is the lowest that a search found in this cell."]}, "run_times": {"relaxation_and_ground_state": ["The learned potential PET-OMat, first guess at the structure, which DFT may not use (15 atoms): 13 s on 4 vCPUs (AMD EPYC).", "r²SCAN+U single point, 6 runs (15 atoms): from 13 s (96 k-points, light settings) to 28 s (96 k-points, spin-polarised, light settings) on 4 vCPUs (AMD EPYC), summing to 2.2 min.", "r²SCAN+U single point, 15 runs (spin-polarised): from 8 s (30 atoms, 16 k-points, light settings) to 39 s (30 atoms, 108 k-points) on 16 vCPUs, summing to 5.1 min.", "r²SCAN+U search for the lowest filling of the orbitals, 2 runs (spin-polarised, light settings): 27 s (30 atoms, 8 k-points) and 50 s (15 atoms, 18 k-points) on 4 vCPUs (AMD EPYC).", "r²SCAN+U relaxation, 2 runs (spin-polarised): 40 s (30 atoms, 36 k-points, 7 steps) and 44 s (15 atoms, 96 k-points, 10 steps) on 16 vCPUs (AMD EPYC).", "r²SCAN+U single point with band energies, 3 runs (30 atoms, 108 k-points, spin-polarised): from 31 s (bands at 15 k-points) to 82 s (bands at 104 k-points) on 16 vCPUs (AMD EPYC), summing to 2.9 min.", "Together these used 2.8 vCPU-hours."]}}